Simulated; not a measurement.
{"formula": "CaSeO4", "space_group": "I4_1/a", "property": "point defect", "of": {"defect": "C on O's site"}, "method": {"name": "HSE06 supercell at one k-point, with the atoms held where r²SCAN left them after a search in PBEsol, and corrected for its size", "program": "VASP 6.6.1, with our DFT code for the band gap and the permittivities, and pydefect 0.10.1 for the correction"}, "notes": ["Charges from +4 to −2 were calculated, in a supercell of 60 atoms whose images lie 9.9 Å apart. There, at one mean-value k-point, away from Γ, VASP relaxed 22 defect structures with PBEsol, and then, with r²SCAN, the best at each charge that the defect held. A relaxation stops, often at its first step in the second functional, once it is predicted to gain under 4 meV more in the first or 8 meV in the second, and that gain is counted. One that runs out of steps may have up to 50 meV left. The size correction (after Kumagai and Oba) uses a static permittivity of 8.7 to 10.1 by axis.", "The remaining notes are on the crystal's structure and ground state.", "The gap in r²SCAN is typically 20 to 30% too narrow, by our tests."], "caution": "Some of these results are doubtful; see the notes after them.", "structure": {"origin_choice": 2, "cell": {"a": 5.055, "c": 11.631}, "sites": [["Ca", "4a", 0, 0.25, 0.125], ["Se", "4b", 0, 0.25, 0.625], ["O", "16f", 0.1319, 0.009, 0.7014]], "relaxed_in": "r²SCAN", "starting_structure": "a calculated one from the Materials Project"}, "values": {"stable_charges": null, "transition_levels": null}, "ground_state": {"method": "r²SCAN", "program": "our DFT code", "energy_above_hull_meV_per_atom": 0, "magnetic_order": "none"}, "notes_on_the_results": {"notes": ["VASP then ran HSE06 on eight of the defect's structures and on the perfect cell, with the atoms held. Those are the states that were stable in r²SCAN or might become so, and the hybrid hasn't tested any other charge. The valence-band top is the perfect cell's highest level, moved by r²SCAN's step from its k-point to the true top, and the gap of 5.8 eV is HSE06's by our DFT code.", "Its levels in HSE06 aren't settled, since not every run finished soundly.", "Counting from the valence-band top, the study from r²SCAN's energies, in the same gap, has (+4/+1) at 1.86 eV; (+1/0) at 4.29 eV; (0/−2) at 4.35 eV. Not all of that study's levels are settled.", "These further numbers aren't settled. By HSE06's own states, at +4, +3, +1, 0, −1 and −2, (+4/+1) lies 2.00 eV above the valence-band top, the metastable (+4/+3) lies 2.50 eV above the valence-band top, (+1/0) lies 1.48 eV below the conduction-band bottom and (0/−2) lies 1.28 eV below the conduction-band bottom.", "Another form of this crystal is 1 meV per atom lower, so this one may be unstable to a distortion that this supercell can't hold."], "on_the_method": {"known_error": "Only two deep acceptors' levels were checked, which were 0.06 and 0.13 eV deeper than measured."}}, "run_times": {"this_property": ["Our DFT code, r²SCAN single point (12 atoms, 75 k-points): 6 s on 4 vCPUs (AMD EPYC).", "Our DFT code, HSE06 single point with band energies (12 atoms, 32 k-points, bands at 1 k-point): 21 s on 16 vCPUs (AMD EPYC).", "Our DFT code, r²SCAN single point with band energies (12 atoms, 128 k-points, bands at 4 k-points): 9 s on 4 vCPUs (AMD EPYC).", "Our DFT code, r²SCAN DFPT Γ-point phonons, permittivity and Born charges with their ground state (12 atoms, 75 k-points, further k-points of its own for the field's response): 24 s on 16 vCPUs (Intel Xeon).", "pydefect, finite-size charge corrections, 34 runs: 2 to 3 s each on 4 vCPUs, summing to 69 s.", "Its runs, timed or not, include those on the perfect crystal, and the semilocal search for the defect's structures."]}}